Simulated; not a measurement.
{"formula": "SrAg2GeSeS3", "space_group": "P1", "property": "elastic stiffness", "method": {"name": "r²SCAN, from the stresses under strains of about 1% with the atoms relaxed, at 0 K", "program": "dft", "known_error": "In our tests of r²SCAN on semiconductors and insulators without moments, the bulk modulus was typically 6% from the measured one (167 crystals), and the shear modulus 4%, mostly too high (57)."}, "notes": ["The constants are the independent ones, in Voigt's notation, with x along a and y in the plane of a and b.", "The first three moduli are a polycrystal's, as Hill's means of Reuss's and Voigt's bounds, and they give the sound speeds and the Debye temperature. The hydrostatic bulk modulus is a single crystal's, in the limit of zero pressure. The minimum conductivity is Cahill's estimate of what vibrations alone would carry in the same solid fully disordered, at high temperature, and isn't the crystal's.", "An elastically stable crystal can still have unstable vibrations.", "The remaining notes are on the crystal's structure and ground state.", "r²SCAN puts Cu's and Ag's filled d levels too high, so such a compound's gap is typically 0.6 to 1.1 eV too narrow, and can close."], "structure": {"cell": {"a": 6.221, "b": 6.255, "c": 6.255, "alpha": 111.7, "beta": 113.12, "gamma": 103.1}, "sites": [["Ag", "1a", 0, 0, 0], ["Ag", "1a", 0.4048, 0.375, -0.0014], ["Sr", "1a", 0.205, 0.6921, 0.4932], ["Ge", "1a", 0.718, 0.2068, 0.5087], ["Se", "1a", 0.354, 0.8391, 0.1128], ["S", "1a", 0.0684, 0.1817, 0.5084], ["S", "1a", 0.6867, 0.5501, 0.4977], ["S", "1a", 0.7314, 0.22, 0.8741]], "relaxed_in": "r²SCAN", "starting_structure": "a calculated one from the Open Quantum Materials Database"}, "values": {"bulk_modulus_GPa": 44.4, "shear_modulus_GPa": 16.9, "young_modulus_GPa": 44.9, "poisson_ratio": 0.33, "elastically_stable": true, "elastic_constants_GPa": {"C11": 69.0, "C12": 32.4, "C13": 38.8, "C22": 62.3, "C23": 37.1, "C33": 78.4, "C44": 19.5, "C55": 18.2, "C66": 16.6, "C14": -6.0, "C15": 6.9, "C16": -5.4, "C24": -5.8, "C25": 4.9, "C26": -5.1, "C34": -9.1, "C35": 8.6, "C36": -3.3, "C45": 1.2, "C46": 3.0, "C56": -4.6}, "density_g_per_cm3": 4.89, "hydrostatic_bulk_modulus_GPa": 41.5, "bulk_modulus_bounds_GPa": [41.5, 47.4], "shear_modulus_bounds_GPa": [16.1, 17.6], "universal_anisotropy_index": 0.61, "bulk_over_shear_modulus": 2.63, "young_moduli_along_x_y_z_GPa": [44.7, 40.4, 46.3], "linear_compressibilities_along_x_y_z_per_TPa": [8.3, 9.85, 6.01], "longitudinal_sound_speed_km_per_s": 3.7, "transverse_sound_speed_km_per_s": 1.86, "mean_sound_speed_km_per_s": 2.08, "debye_temperature_K": 217, "minimum_lattice_thermal_conductivity_W_per_m_K": 0.5}, "ground_state": {"method": "r²SCAN", "program": "dft", "energy_above_hull_meV_per_atom": 5, "magnetic_order": "none"}, "run_times": {"this_property": ["r²SCAN relaxation in a fixed cell for the elastic constants, 13 runs (8 atoms, 294 k-points): from 32 s (3 steps) to 67 s (4 steps) on 16 vCPUs (AMD EPYC), summing to 11 min."]}}